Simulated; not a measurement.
{"material": "amorphous Al₅₃Ti₄₇ oxide", "nominal_atomic_percent": {"Al": 19.38, "O": 63.44, "Ti": 17.18}, "how_its_cells_were_made": "The learned potential PET-MAD-S 1.6 cooled 6 melts of about 101 atoms (starting temperature 2900 to 3500 K) at 64 to 76 K/ps, with its pressure corrected to DFT's, to 45% of their starting temperature, and then to 300 K in a few ps. VASP, in r²SCAN+rVV10 without spin, then relaxed each glass's atoms and volume at 0 K. Springs kept the hot anions from pairing. So fast a quench leaves more disorder than a real glass has, and the composition may really crystallise or unmix.", "cell": "Number 3 of 6. One cell's values scatter about the glass's.", "atoms_in_the_cell": {"Al": 20, "O": 66, "Ti": 18}, "structure": {"method": "A learned potential's quench, last relaxed in r²SCAN+rVV10 by our DFT code.", "cubic_cell_side_angstrom": 10.486, "positions_angstrom": {"Al": [[7.15, 9.82, 2.16], [7.01, 6.73, 5.86], [1.5, 1.61, 3.11], [5.77, 2.82, 3.33], [0.51, 3.84, 10.2], [0.76, 3.11, 5.45], [1.64, 8.8, 7.93], [9.66, 10.48, 3.66], [8.68, 8.29, 8.32], [4.74, 7.8, 1.8], [3.53, 3.11, 5.33], [5.19, 9.04, 4.58], [7.58, 0.78, 5.23], [8.17, 1.08, 8.51], [2.4, 8.48, 0.55], [0.52, 6.68, 9.14], [10.39, 0.51, 6.14], [3.06, 5.9, 10.3], [4.49, 6.94, 7.27], [8.59, 5.96, 0.04]], "O": [[1.15, 9.62, 6.4], [0.37, 6.97, 5.35], [5.83, 8.84, 2.92], [7.89, 9.83, 8.88], [5.6, 3.7, 8.76], [9.27, 5.79, 8.85], [6.05, 10.27, 5.49], [3.19, 7.02, 1.21], [10.19, 1.17, 10.1], [2.74, 1.41, 1.81], [9.74, 0.75, 7.77], [8.24, 7.71, 6.71], [7.52, 2.19, 9.81], [7.9, 0.27, 3.43], [10.2, 3.29, 8.67], [9.99, 4.29, 5.76], [9.97, 8.72, 3.46], [6.96, 5.13, 10.33], [5.36, 7.47, 5.48], [0.77, 0.46, 4.39], [1.99, 2.68, 9.52], [9.23, 1.89, 5.25], [3.49, 9.33, 4.29], [6.71, 5.12, 4.88], [2.83, 1.71, 4.51], [5.63, 7.74, 0.28], [2.94, 6.33, 4.37], [0.71, 3.12, 3.68], [9.56, 4.45, 0.7], [6.88, 2.43, 4.64], [7.21, 1.28, 7.03], [4.38, 5.24, 6.34], [2.77, 7.49, 6.94], [10.38, 0.93, 2.26], [3.82, 4.46, 0.57], [0.87, 9.0, 1.23], [7.68, 7.47, 9.52], [10.42, 8.2, 8.28], [5.42, 8.23, 8.24], [6.21, 10.34, 0.75], [1.42, 5.35, 9.97], [5.39, 0.3, 8.78], [1.13, 1.83, 6.65], [1.26, 3.47, 1.32], [2.08, 7.76, 9.45], [4.45, 3.84, 3.99], [8.04, 7.07, 4.35], [4.76, 2.11, 0.36], [5.27, 1.19, 2.93], [8.68, 9.36, 1.3], [6.34, 6.04, 7.46], [5.43, 6.33, 2.82], [8.73, 4.34, 3.41], [2.15, 4.15, 5.73], [8.19, 6.56, 1.79], [6.51, 3.83, 2.07], [1.81, 10.35, 8.88], [9.06, 9.95, 5.45], [0.31, 6.1, 2.62], [0.83, 5.68, 7.54], [4.77, 2.6, 6.5], [7.83, 3.99, 6.94], [3.75, 9.39, 1.2], [4.22, 6.13, 8.96], [10.06, 7.1, 0.2], [3.67, 0.08, 6.71]], "Ti": [[10.39, 4.36, 2.41], [8.31, 3.57, 5.1], [9.65, 4.58, 7.61], [2.53, 10.42, 5.32], [6.18, 9.3, 9.55], [5.31, 0.8, 7.05], [5.88, 4.14, 7.11], [0.91, 1.37, 8.59], [6.03, 6.48, 9.42], [4.53, 0.61, 1.45], [2.96, 2.92, 0.57], [1.83, 6.12, 6.01], [10.16, 10.36, 0.82], [7.19, 5.52, 2.93], [9.41, 8.0, 5.14], [6.31, 3.28, 10.46], [9.94, 7.57, 1.94], [4.54, 5.73, 4.42]]}}, "density": {"method": "The volume that VASP's r²SCAN+rVV10 gave after the learned potential's quench.", "known_error": "It was 4% from the measured density (root mean square) in 45 oxide glasses and dense films.", "g_per_cm3": 3.54}, "thermal_conductivity": {"method": "Calculated by the harmonic theory of Allen and Feldman, in r²SCAN+rVV10 without spin, by our plane-wave PAW DFT code. That relaxed the cell's atoms again at its volume, to 0.003 eV/Å, and found its force constants by perturbation theory, at 500 eV and Γ. They were interpolated to 4×4×4 wavevectors, with the long-ranged forces of the Born charges. A mode's diffusivity sums its couplings to the others by the heat flux, and we gave that sum's delta function a Gaussian's standard deviation of 1.3 meV, which is four spacings of the lower half of the modes. The modes have Bose–Einstein statistics, and the structure is frozen at every temperature. Anharmonicity, the long free paths of sound waves, any electrons' heat and a film's interfaces are left out.", "known_error": "It usually reads low, and it failed its check on films. For about 55 bulk oxide glasses at room temperature, it gave a median 0.8 of the measured value, and 0.65 to 1.1 for eight in ten. About a quarter of those were measured as diffusivities, which we multiplied by our own heat capacities. For 19 oxide and nitride films the median was 0.8 too, but that range was 0.5 to 1.6, and it predicted the changes between one laboratory's films no better than assuming none. In–Zn and In–Ga–Zn oxides read 0.45 to 0.75, and no oxide of Hf or Zr could be checked. Other temperatures are nearly unchecked, and the cold values can be much lower still, as Si₃N₄'s was at 100 K.", "at_300_k_w_per_m_k": 1.3, "along_x_y_and_z_at_300_k_w_per_m_k": [1.33, 1.29, 1.29], "by_temperature_w_per_m_k": {"100 K": 0.522, "150 K": 0.805, "200 K": 1.02, "250 K": 1.18, "300 K": 1.3, "400 K": 1.45, "500 K": 1.54, "600 K": 1.59}}, "dielectric_response": {"method": "Perturbation theory in r²SCAN+rVV10 by our DFT code, on a shifted 2×2×2 mesh, with the ions' part from the harmonic modes at Γ. One soft mode can dominate that part in a cell.", "known_error": "These weren't themselves checked against measurements. In 356 oxide cells both constants were a median 2% above those of a method in VASP, whose static constant erred by about 25% against measured oxides. That one was 1.6 to 1.8 times too high for five of nine films with much La or Zr, and only 0.4 to 0.6 of the four highest measured constants, those of Nb₂O₅, SrTa₂O₆, LaLuO₃ and a bismuth borate.", "electronic_dielectric_constant": 4.05, "static_dielectric_constant": 17.1, "mean_born_charges_e": {"Al": 3.09, "O": -2.22, "Ti": 4.7}}, "run_times": ["r²SCAN+rVV10 relaxation, perturbation theory with a field and Allen–Feldman sums in our DFT code (104 atoms): 436 s on 16 vCPUs (AMD EPYC)."]}